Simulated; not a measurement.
{"formula": "NbVSn", "space_group": "I4mm", "property": "Bader charges", "method": {"name": "r²SCAN, with Bader's analysis of the density", "program": "our DFT code", "known_error": "In our tests on over 100 crystals, our DFT code's and VASP's mean charges of an element differed by 0.01 e in the median, and by about 0.3 e at most, in perchlorates, where our DFT code's match a calculation with all the electrons."}, "notes": ["A Bader charge is not an oxidation state: in a salt it's usually smaller, and in an alloy it also counts how the atoms share the space.", "Our own script averages the atoms' charges, and gives any maximum of the density on a bond between two like atoms of a non-metal or metalloid to those atoms.", "Electrons between the atoms, as in an electride, count as an atom's unless the density has a maximum there.", "The values leave out spin–orbit coupling."], "caution": "The crystal's structure or ground state is in some doubt; see the notes after the results.", "values": {"mean_charges_e": {"Nb": 0.2, "V": 0.42, "Sn": -0.62}, "mean_basin_volumes_Å3": {"Nb": 17.7, "V": 13.2, "Sn": 21.8}}, "structure": {"cell": {"a": 3.417, "c": 9.026}, "sites": [["Nb", "2a", 0, 0, 0], ["V", "2a", 0, 0, 0.3567], ["Sn", "2a", 0, 0, 0.6828]], "relaxed_in": "r²SCAN", "starting_structure": "a calculated one from the Alexandria database"}, "ground_state": {"method": "r²SCAN", "program": "our DFT code", "energy_above_hull_meV_per_atom": 87, "magnetic_order": "ferromagnetic", "kind_of_order_is_decided_in_this_method": false}, "notes_on_the_results": {"notes": ["The remaining notes are on the crystal's structure and ground state.", "The magnetic order is undecided, since the lowest states are too close to rank with confidence. DFT often gives a metal weak moments that the real one lacks, so this one's may not be real."]}, "run_times": {"this_property": ["Our DFT code, r²SCAN single point with Bader charges (3 atoms, 4,000 k-points, spin-polarised): 1.9 min on 4 vCPUs (AMD EPYC)."]}}